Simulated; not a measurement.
{"formula": "NbBi2", "space_group": "C2/m", "property": "relaxed structure and formation energy", "method": {"name": "r²SCAN+rVV10", "program": "dft"}, "notes": ["A learned potential took the relaxation's first steps, and DFT finished it. No distortion of lower symmetry was looked for, except any that an order of spins or orbitals brings, so the crystal may be unstable against one.", "The values with spin–orbit coupling rest on a further run, with no atom moved. All the others leave it out. In our tests on four compounds of Pb, formation energies lay 0.12 eV per atom below measured enthalpies on average without the coupling, and 0.03 below with it.", "The hull is built from a list of measured and predicted phases of these elements, in the same method. Most of those were relaxed by a learned potential and then loosely by DFT, which in a few left the potential's cell as it was.", "In our tests the cohesive energies of 22 transition metals missed by 0.4 eV per atom on average, and a compound carries its elements' errors in proportion.", "Without spin–orbit coupling, which lowers free atoms of Tl, Pb, Bi and Po, the cohesive energy is too high.", "The states at the Fermi level are averaged over about 0.1 eV.", "A label such as Bi1 counts that element's sites, in the structure's order.", "The formation energy is relative to bcc Nb and rhombohedral Bi.", "Our list of phases has no other structure of this formula, so none was compared."], "structure": {"cell": {"a": 10.74, "b": 3.776, "c": 8.61, "beta": 120.58}, "sites": [["Nb", "4i", 0.148, 0, 0.1858], ["Bi", "4i", 0.1519, 0, 0.5393], ["Bi", "4i", 0.4064, 0, 0.1145]], "relaxed_in": "r²SCAN+rVV10", "before_relaxation": {"source": "a calculated one from the Alexandria database", "space_group": "C2/m", "cell": {"a": 10.856, "b": 3.809, "c": 8.682, "beta": 120.61}, "sites": [["Nb", "4i", 0.1472, 0, 0.185], ["Bi", "4i", 0.1525, 0, 0.54], ["Bi", "4i", 0.4065, 0, 0.1155]]}}, "values": {"formation_energy_eV_per_atom": 0.003, "energy_above_hull_meV_per_atom": 44, "cohesive_energy_eV_per_atom": 3.95, "band_gap_eV": 0.0, "states_at_fermi_level_per_eV_per_atom": 0.18, "unenhanced_sommerfeld_coefficient_mJ_per_K2_per_mol_of_atoms": 0.43, "density_g_per_cm3": 11.29, "volume_Å3_per_atom": 25.05, "magnetic_order": "none", "formation_energy_with_spin_orbit_eV_per_atom": 0.043, "band_gap_with_spin_orbit_eV": 0.0, "states_at_fermi_level_with_spin_orbit_per_eV_per_atom": 0.2, "dimensions_of_bonding": 3, "is_polar": false, "nearest_neighbours_Å": {"Nb–Bi": 2.93}, "neighbours": {"Nb": "8 Bi at 2.93 to 3.13 Å and 1 Nb at 3.16 Å", "Bi1": "3 Nb (2 at 2.93 and 1 at 3.02 Å) and 3 Bi (1 at 2.98 and 2 at 3.15 Å)", "Bi2": "5 Nb (4 at 3.01 and 1 at 3.13 Å) and 3 Bi at 3.46 Å"}, "lowest_mixture_of_other_formulas": [{"formula": "Nb3Bi2", "space_group": "I4/mmm", "share_of_atoms": 0.556, "formation_energy_eV_per_atom": -0.073, "structure_is_from": "our own calculations"}, {"formula": "Bi", "share_of_atoms": 0.444}], "energy_above_that_mixture_meV_per_atom": 44}, "notes_on_the_results": {"notes": ["The relaxed crystal is itself among the listed phases, one built by analogy with a form of NbSb₂.", "No lower state came from starting with parallel spins.", "It has no gap, as the valence and conduction bands overlap, by at least 0.44 eV.", "With spin–orbit coupling it has no gap, as the valence and conduction bands overlap by at least 0.26 eV. Without it there is none, as they overlap by at least 0.44 eV. The two overlaps come from different k-points, so a change in them needn't all be the coupling's."], "on_the_method": {"known_error": "On compounds with a large volume per atom in our tests, it missed measured formation enthalpies by 0.06 eV per atom and volumes by 1.7% on average. Its competing phases and elements may have used any of our builds. Put on one zero, their energies agreed within 0.13 meV per atom in nine of ten, but about one magnetic run in fifty ended in another state."}}, "run_times": {"relaxation_and_ground_state": ["The learned potential PET-MAD, first guess at the structure, which DFT may not use (6 atoms): 14 s on 4 vCPUs (AMD EPYC).", "r²SCAN+rVV10 single point, 2 runs (6 atoms): 10 s (240 k-points, light settings) and 14 s (72 k-points, spin-polarised) on 4 vCPUs (AMD EPYC).", "r²SCAN+rVV10 single point, 3 runs (6 atoms): from 6 s to 8 s (both of those: 240 k-points, spin-polarised, light settings) on 16 vCPUs (AMD EPYC), summing to 21 s.", "r²SCAN+rVV10 relaxation (6 atoms, 288 k-points, 7 steps): 12 s on 16 vCPUs (AMD EPYC).", "r²SCAN+rVV10 single point with band energies, 2 runs (6 atoms, 300 k-points): 10 s (bands at 424 k-points) and 25 s (bands at 1,448 k-points) on 16 vCPUs (AMD EPYC).", "r²SCAN+rVV10 single point with band energies, 2 runs (6 atoms, 300 k-points, bands at 30 k-points): 15 to 16 s each on 4 vCPUs (AMD EPYC).", "r²SCAN+rVV10 single point with density of states (6 atoms, 135 k-points, 1,080-point k-mesh for the density of states): 10 s on 16 vCPUs (AMD EPYC).", "r²SCAN+rVV10+SOC single point with density of states (6 atoms, 135 k-points, 1,080-point k-mesh for the density of states): 20 s on 16 vCPUs (AMD EPYC).", "r²SCAN+rVV10+SOC single point with band energies (6 atoms, 135 k-points, bands at 13 k-points): 10 s on 16 vCPUs (AMD EPYC).", "Together these used 33 vCPU-minutes."]}}